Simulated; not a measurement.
{"formula": "LiTl3V2Cl9", "space_group": "C2/m", "property": "magnetic ground state among collinear orders", "method": {"name": "r²SCAN+U (U = 1 eV on V)", "program": "dft", "known_error": "On oxides and halides with a U in our tests, it told rightly whether a magnet has a net moment or is an antiferromagnet in 158 of 184, missed measured ordered moments by 0.3 μB on average, and gave an order to 10 of 11 that really have none. Its competing phases and elements may have used any of our builds. Put on one zero, their energies agreed within 0.13 meV per atom in nine of ten, but about one magnetic run in fifty ended in another state."}, "notes": ["The moments are spins alone, and a site's is that within a sphere whose radius is about 0.4 of its atom's shortest bond.", "The values with spin–orbit coupling rest on a further run, with no atom moved and the spins started along c. All the others leave it out.", "In our tests on five chlorides and bromides, the gap in r²SCAN with a U was up to 1.5 eV too narrow.", "With a U, an order of the d orbitals can distort a crystal far more than it really does."], "caution": "Some of these results are doubtful; see the notes after them.", "values": {"magnetic_order": "antiferromagnetic", "kind_of_order_is_decided_in_this_method": true, "net_moment_μB_per_formula_unit": 0.0, "site_moments_μB": {"V": [2.12, -2.12]}, "with_spin_orbit": {"sizes_of_spin_moments_μB": {"V": 2.12}}, "without_it_on_the_same_k_points": {"sizes_of_spin_moments_μB": {"V": 2.12}}, "list_of_orders": [{"order": "spins opposed in none of the V–V pairs at 4.90 Å, all at 4.99 Å, 2/3 at 6.97 Å, all at 6.99 Å and none at 7.01 Å", "energy_meV_per_magnetic_atom": -6.2}, {"order": "spins opposed in none of the V–V pairs at 4.90 Å, all at 4.99 Å, all at 6.97 Å, none at 6.99 Å and none at 7.01 Å", "energy_meV_per_magnetic_atom": -4.5}, {"order": "spins opposed in none of the V–V pairs at 4.90 Å, half at 4.99 Å, half at 6.97 Å, all at 6.99 Å and all at 7.01 Å", "energy_meV_per_magnetic_atom": -4.2}, {"order": "spins opposed in none of the V–V pairs at 4.90 Å, half at 4.99 Å, half at 6.97 Å, none at 6.99 Å and all at 7.01 Å", "energy_meV_per_magnetic_atom": -2.4}, {"order": "parallel spins", "energy_meV_per_magnetic_atom": 0}, {"order": "the ground state's order (spins opposed in all of the V–V pairs at 4.90 Å, half at 4.99 Å, half at 6.97 Å, all at 6.99 Å and all at 7.01 Å)", "energy_meV_per_magnetic_atom": 5.7}, {"order": "spins opposed in all of the V–V pairs at 4.90 Å, all at 4.99 Å, none at 6.97 Å, none at 6.99 Å and none at 7.01 Å", "energy_meV_per_magnetic_atom": 23}]}, "structure": {"cell": {"a": 12.031, "b": 7.026, "c": 8.573, "beta": 90.64}, "sites": [["Li", "2a", 0, 0, 0], ["Tl", "2c", 0, 0, 0.5], ["Tl", "4i", 0.3319, 0, 0.8537], ["V", "4i", 0.3348, 0, 0.3319], ["Cl", "2d", 0, 0.5, 0.5], ["Cl", "4f", 0.25, 0.25, 0.5], ["Cl", "4i", 0.1701, 0, 0.1748], ["Cl", "8j", 0.0853, 0.2554, 0.8274]], "relaxed_in": "r²SCAN+U (U = 1 eV on V)", "starting_structure": "a calculated one from the Alexandria database"}, "ground_state": {"method": "r²SCAN+U", "program": "dft", "energy_above_hull_meV_per_atom": 27}, "notes_on_the_results": {"notes": ["By their coarse meshes of k-points, the list's energies can be several meV off.", "The crystal's relaxation began in space group P-3m1 with 15 atoms in the primitive cell, and didn't keep that symmetry.", "Spins are parallel out to 4.88 Å, and opposed in all of the V–V pairs at 4.99 Å and in 6/7 at 6.97 Å. The spins form alternating (010) layers, 3.5 Å apart. The pairs that Cl bridges at over 140° are V–Cl–V at 4.88 Å (180°), all parallel; and V–Cl–V at 4.99 Å (180°), all opposed.", "This is the lowest state found from 14 collinear starts. The list's distances and energies, per V, are from rougher runs with fewer k-points, on the structure relaxed from parallel spins. With the two compared states relaxed and with the full k-points, this state lies 7.2 meV per V below parallel spins. The order that is lowest in the list ends 0.6 meV per V above this one. The list leaves out further states, from +2.1 up.", "This order ends lower than in the list, after a relaxation that strains the crystal by up to 1.3%.", "The electrons with a U may settle in several states, and this is the lowest that a search found in this cell. The orbitals with a U have less symmetry than the starting structure, and the atoms were free to follow. A run that starts from free atoms' orbitals, with high parallel spins, ends instead in a metal. That lies 10 meV per atom above the lowest state that a search of the orbitals finds, with both on a starting guess that a learned potential had relaxed and DFT hadn't.", "The ground state's band edges weren't searched for again with spin–orbit coupling, so its gap with that may be too wide."]}}